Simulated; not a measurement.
{"formula": "La3Ga5SnO14", "space_group": "P321", "property": "point defect", "of": {"defect": "Mg on Ga's site", "site": ["Ga", "3f", 0.7558, 0, 0.5]}, "method": {"name": "HSE06 supercell at one k-point, with the atoms held where r²SCAN left them after a search in PBEsol, and corrected for its size", "program": "VASP 6.6.1, with our DFT code for the band gap and the permittivities, and pydefect 0.10.1 for the correction"}, "notes": ["Charges from +1 to −1 were calculated, in a supercell of 69 atoms whose images lie 9.8 Å apart. There, at one mean-value k-point, away from Γ, VASP relaxed 13 defect structures with PBEsol, and then, with r²SCAN, the best at each charge that the defect held. A relaxation stops, often at its first step in the second functional, once it is predicted to gain under 4 meV more in the first or 8 meV in the second, and that gain is counted. One that runs out of steps may have up to 50 meV left. The size correction (after Kumagai and Oba) uses a static permittivity taken as 19 to 112 by axis. In our DFT code's perturbation theory with r²SCAN a polar vibration is imaginary, at 20i cm⁻¹, so the crystal has no static permittivity of its own, and that vibration is taken as real and very soft. Of two sites it is on the one that is lowest at a charge of −1, by 0.21 eV in PBEsol. Its other charges were started only there, and on another site its levels may differ.", "VASP then ran HSE06 on three of the defect's structures and on the perfect cell, with the atoms held. Those are the states that were stable in r²SCAN or might become so, and the hybrid hasn't tested any other charge. The valence-band top is the perfect cell's highest level, moved by r²SCAN's step from its k-point to the true top, and the gap of 5.2 eV is HSE06's by our DFT code. These values leave out spin–orbit coupling, which hardly changes the ground state's gap.", "This Mg has no valence electron left to give once the defect's charge is −1, so at +1 the further holes are on the host's atoms. Only the nearest neighbours are listed, so longer bonds may be left out.", "The remaining notes are on the crystal's structure and ground state.", "The gap in r²SCAN is typically 20 to 30% too narrow, by our tests."], "caution": "Some of these results are doubtful; see the notes after them.", "structure": {"cell": {"a": 8.281, "c": 5.167}, "sites": [["La", "3e", 0.4279, 0, 0], ["Ga", "2d", "1/3", "2/3", 0.4697], ["Ga", "3f", 0.7558, 0, 0.5], ["Sn", "1a", 0, 0, 0], ["O", "2d", "1/3", "2/3", 0.8191], ["O", "6g", 0.0828, 0.2266, 0.7585], ["O", "6g", 0.147, 0.6886, 0.3049]], "relaxed_in": "r²SCAN", "starting_structure": "a measured one from the Crystallography Open Database"}, "values": {"host_band_gap_eV": 5.18, "stable_charges": [1, 0, -1], "transition_levels": [{"charges": "+1/0", "above_valence_band_eV": 0.95, "below_conduction_band_eV": 4.22}, {"charges": "0/-1", "above_valence_band_eV": 1.02, "below_conduction_band_eV": 4.16}]}, "ground_state": {"method": "r²SCAN", "program": "our DFT code", "energy_above_hull_meV_per_atom": 0, "magnetic_order": "none"}, "notes_on_the_results": {"notes": ["By its imaginary polar vibration the perfect crystal would distort at 0 K, and these numbers are for the undistorted form.", "As the Fermi level rises through the gap, the defect's charge goes from +1 to 0, then −1. (+1/0) lies 0.95 eV above the valence-band top and 4.22 eV below the conduction-band bottom. (0/−1) lies 1.02 eV above the valence-band top and 4.16 eV below the conduction-band bottom.", "Counting from the valence-band top, the study from r²SCAN's energies, in the same gap, has (+1/0) at 0.80 eV; (0/−1) at 1.11 eV.", "At a charge of −1, it has 4 O at 1.95 to 1.98 Å, where Ga had 4 O at 1.85 Å. At a charge of 0, with one unpaired electron and 75% of the atoms' spin on one O, it has 5 O at 1.95 to 2.32 Å, where Ga had 4 O at 1.85 Å. At a charge of +1, it has 5 O at 1.91 to 2.30 Å, where Ga had 4 O at 1.85 Å, and lies 0.5 Å off the site, and one O atom has moved 1.0 Å off its site, and two O have formed a bond of 1.51 Å.", "The charge 0 is stable by only 0.04 eV, which is within this method's error, so it may not be stable at all. In the study in r²SCAN, the last hole at a charge of +1 is bound hardly more deeply, if at all, than one that traps itself in the perfect crystal, which gains 0.78 eV with its self-interaction avoided. So it may belong or pass to the host, and that charge may not be stable. HSE06 often makes so wide a gap too narrow, by a few tenths of an eV or, in the widest, by over 2 eV, so levels may lie further from one edge or both than is given, and one just inside the true gap may be missed."], "on_the_method": {"known_error": "Only two deep acceptors' levels were checked, which were 0.06 and 0.13 eV deeper than measured."}}, "run_times": {"this_property": ["Our DFT code, r²SCAN single point (23 atoms, 36 k-points): 14 s on 4 vCPUs (AMD EPYC).", "Our DFT code, HSE06 single point with band energies (23 atoms, 36 k-points, bands at 1 k-point): 1.8 min on 16 vCPUs (AMD EPYC).", "Our DFT code, r²SCAN single point with band energies (23 atoms, 72 k-points, bands at 4 k-points): 20 s on 4 vCPUs (AMD EPYC).", "Our DFT code, r²SCAN DFPT Γ-point phonons, permittivity and Born charges with their ground state (23 atoms, 36 k-points, further k-points of its own for the field's response): 80 s on 16 vCPUs (AMD EPYC).", "pydefect, finite-size charge corrections, 14 runs: 2 to 5 s each on 4 vCPUs, summing to 38 s.", "Its runs, timed or not, include those on the perfect crystal, and the semilocal search for the defect's structures."]}}